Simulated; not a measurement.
{"formula": "W", "space_group": "Im-3m", "property": "dilute substitutional solute", "of": {"solute": "S"}, "method": {"name": "r²SCAN supercell, relaxed in a fixed cell and corrected for its strain", "program": "dft", "known_error": "In pure non-magnetic metals, plain r²SCAN missed 22 measured heats of solution by 0.13 eV on average and up to 0.5, 32 changes of volume by 0.6 Å³ and up to 3.8, with transition metals' the worst, and 18 bindings with a vacancy by 0.07 eV and up to 0.2, and all three heats at saturation were 0.3 to 0.7 eV too high."}, "notes": ["One atom of S took the place of one of W in a supercell of 54 atoms that repeats every 9.5 Å, and the atoms were relaxed in the fixed cell.", "The values leave out spin–orbit coupling."], "values": {"replaces": "W", "heat_of_solution_from_its_element_eV": 2.61, "heat_of_solution_at_saturation_eV": 3.97, "change_of_volume_Å3_per_solute_atom": -1.3, "strongest_binding_with_a_neighbouring_vacancy_eV": 1.22}, "structure": {"cell": {"a": 3.169}, "sites": [["W", "2a", 0, 0, 0]], "relaxed_in": "r²SCAN", "starting_structure": "a measured one from the Crystallography Open Database"}, "ground_state": {"method": "r²SCAN", "program": "dft", "energy_above_hull_meV_per_atom": 0, "magnetic_order": "none"}, "notes_on_the_results": {"notes": ["Its heat of solution is 2.61 eV, counted from orthorhombic S₈ (space group Fddd). At saturation the heat is 3.97 eV, with a chemical potential, counted from the element at 0 K, of −1.36 eV for S, in equilibrium with solid WS₂ from the Materials Project. The higher the heat at saturation, the less dissolves.", "Relaxing moves the nearest atoms: 14 W by 0.01 Å outwards on average. The S ends 0.45 Å off the site, and as nearest neighbours has 14 W at 2.50 to 3.61 Å. By the cell's stress and the host's bulk modulus, each atom of S would shrink the crystal by 1.3 Å³, or 8% of a mean atom's volume. This state has no moments, and no run started with one on the solute.", "Its binding energy with a vacancy of W at 2.74 Å is 1.22 eV, so they attract. There the S moves 0.94 Å towards the empty site, which is 34% of the way. With other neighbours it is 0.68 eV for W at 3.17 Å. Each is counted from the solute and the vacancy in cells of their own, with every cell corrected for its strain.", "No site between the atoms was calculated. Each cell was relaxed again after the S, or a lone vacancy's neighbour, had been pushed 0.3 Å off its place, so that no symmetry could hold it. That lowered the cell's energy by 0.13 eV for the lone S, and the results above are for that form. A lower form may still have been missed. Zero-point motion and the entropy of vibrations are left out."]}, "run_times": {"this_property": ["Choice of a supercell: 3 s on 16 vCPUs (Intel Xeon).", "r²SCAN single point, 3 runs (1 atom, 24×24×24 k-mesh): 5 s each on 4 vCPUs (AMD EPYC), summing to 15 s.", "r²SCAN single point, 10 runs: from 25 s (53 atoms, 3×3×3 k-mesh, spin-polarised) to 8.0 min (54 atoms, 256 k-points) on 16 vCPUs, summing to 23 min.", "r²SCAN relaxation in a fixed cell, 13 runs (3×3×3 k-mesh): from 15 s (54 atoms, 4 steps) to 5.8 min (53 atoms, 6 steps) on 16 vCPUs, summing to 27 min.", "Together these used 14 vCPU-hours.", "Its runs, timed or not, include those on the perfect crystal, but not any shared ones behind its elements' energies and its competing phases."]}}